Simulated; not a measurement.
{"formula": "RbMnF3", "space_group": "Pm-3m", "property": "the electronic and static permittivities, Born charges and optical vibrations at Γ", "method": {"name": "the dielectric response, starting from the crystal as relaxed in r²SCANh", "program": "our DFT code", "run_in": "PBEsol+U", "as_run": ["Perturbation theory here doesn't take r²SCANh with spin, so the crystal was relaxed again in PBEsol+U, with a U of 3.9 eV on Mn. Its cell is then 1.4% larger, and its gap on the k-mesh is 4.22 eV."], "in_general": "Perturbation theory gives the electronic permittivity and Born charges, without dispersion corrections. Where it can't take the ground state's functional, the crystal is relaxed in another. Harmonic vibrations give the ions' part. Against measurements, r²SCAN's electronic permittivity was typically 5% off (HSE06's 2%), at worst 31% high or 66% low, and the top frequency 3%. Across 120 crystals, r²SCAN's static permittivity was typically 4% off below 20, and 21% above. Our DFT code gives the electrons' response and force constants. A repeat uses VASP. Our own scripts take slopes where VASP gives only forces or Berry phases, impose symmetry and sum rules, find the modes, and apply Gonze and Lee's formulas.", "caveats": ["In our tests on other crystals, without a U, PBEsol's electronic permittivity was typically 10% above measurement, and more at narrow gaps."]}, "notes": ["Our DFT code calculated the response to a field and the vibrations at Γ by perturbation theory in PBEsol+U, for the relaxed crystal, in its magnetic order."], "values": {"electronic_permittivity": 2.45, "static_permittivity": 9.3, "refractive_index": 1.565, "birefringence": 0, "lowest_optical_vibration_at_Γ_in_cm⁻¹": 96, "highest_vibration_at_Γ_without_the_longitudinal_shift_in_cm⁻¹": 374, "highest_vibration_at_Γ_with_the_longitudinal_shift_in_cm⁻¹": 456}, "structure": {"cell": {"a": 4.221}, "sites": [["Rb", "1a", 0, 0, 0], ["Mn", "1b", 0.5, 0.5, 0.5], ["F", "3c", 0, 0.5, 0.5]], "relaxed_in": "r²SCANh", "starting_structure": "a calculated one from the Materials Project"}, "notes_on_the_results": {"notes": ["Perturbation theory here doesn't take r²SCANh with spin, so the crystal was relaxed again in PBEsol+U, with a U of 3.9 eV on Mn. Its cell is then 1.4% larger, and its gap on the k-mesh is 4.22 eV. In our tests on other crystals, without a U, PBEsol's electronic permittivity was typically 10% above measurement, and more at narrow gaps.", "Electronic permittivity ε∞, with the ions held: 2.45. Well below the gap and above the vibrations, the mean gives a refractive index of 1.565.", "Born charges in e, as means over directions: Rb +1.26, Mn +2.37, F −1.21 (principal values −1.77, −0.93 and −0.93).", "Static permittivity, with the ions free and the cell held: 9.28. Of the 6.83 that the ions add to the mean, 3.00 comes from the vibration at 177 cm⁻¹ (kinetic energy 60% F and 40% Mn), 2.96 from that at 96 cm⁻¹ (56% Rb, 26% F and 18% Mn) and 0.87 from that at 374 cm⁻¹ (85% F and 15% Mn). The polar vibrations' mean frequency, weighted by what each adds and taken over inverse squares, is 127 cm⁻¹.", "Optical vibrations at Γ, without the longitudinal shift, in cm⁻¹: 96* (×3), 133 (×3), 177* (×3), 374* (×3). Those marked * are infrared-active. The lowest one's kinetic energy is 56% Rb, 26% F and 18% Mn, and the highest one's 85% F and 15% Mn. With the field that a long polar wave brings, the highest frequency in any direction is 456 cm⁻¹, and that vibration's kinetic energy is 75% F and 24% Mn."]}, "run_times": {"this_calculation": ["Our DFT code, PBEsol+U single point, 2 runs (10 atoms, spin-polarised): 6 s (4×4×4 k-mesh) and 7 s (7×7×7 k-mesh) on 4 vCPUs.", "Our DFT code, PBEsol+U relaxation (10 atoms, 4×4×4 k-mesh, spin-polarised, 4 steps): 8 s on 4 vCPUs (AMD EPYC).", "Our DFT code, PBEsol+U single point with band energies, 2 runs (10 atoms, 7×7×7 k-mesh, spin-polarised): 8 s (bands at 12 k-points) and 10 s (bands at 33 k-points) on 4 vCPUs (AMD EPYC).", "Our DFT code, PBEsol+U DFPT Γ-point phonons, permittivity and Born charges with their ground state (10 atoms, 4×4×4 k-mesh, spin-polarised): 2.7 min on 4 vCPUs (Intel Xeon).", "Together these used 13 vCPU-minutes."]}}